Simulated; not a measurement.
{"molecule": "SeH(SiMe3)", "what": "The cross section and rate for the ionisation of hydrido(trimethylsilyl)selenium by electrons, with its polarisability, in the gas", "formula": "C3H10SeSi", "ligands": {"SiMe3": "trimethylsilyl"}, "about": "Each species is calculated as one molecule in vacuum, in its lowest form found. Molecules are chosen to fill series, and some have never been made.", "series": ["The ions of MH(SiMe3), in the gas", "The ions of Se(SiMe3)X, in the gas", "The ions of SeHX, in the gas", "The ions of SeH₂₋ₙ(SiMe3)ₙ, in the gas"], "method": {"structure": "The lowest form found of the neutral, a singlet, from starts that the learned potential OrbMol-v2 proposed. It was relaxed in ωB97X-D3(BJ), in PySCF.", "cross_section": "The binary-encounter-Bethe (BEB) model of Kim and Rudd (Phys. Rev. A 50, 3954), a formula with no fitted constant, on the binding and kinetic energies of Hartree–Fock orbitals from PySCF 2.15.1. Those are in def2-TZVP. The level with the largest share (95%) of the orbital that ωB97X-D3(BJ)'s ion lacks is moved to ωB97M-V's vertical ionisation energy, as is any that lies above that, and the others keep Hartree–Fock's energies, which are often too deep. The rates depend strongly on those levels, so they're rougher than the peak. It's the total over all the ions that a collision gives, but leaves out excitation followed by autoionisation. Orbitals of like energies are listed together. Atoms beyond Ne have that basis uncontracted, and SBKJC core potentials, after Huo and Kim (Chem. Phys. Lett. 319, 576). Ionisation from those cores is left out.", "on_G₀W₀'s_levels": "The same sum, on ωB97X-D3(BJ)'s orbitals in that basis, with their binding energies from PySCF's G₀W₀ (density-fitted, by analytic continuation), and with no level moved. Each estimates a band of the photoelectron spectrum, without spin–orbit coupling, though beyond about 20 eV a real band often breaks up into satellites. Levels that DFT puts deeper than 40 eV only keep DFT's energies, and are marked so. A level's make-up is Löwdin's, in the free atoms' orbitals.", "dipole_and_polarisability": "ωB97M-V without its VV10 term, in PySCF, with all electrons in x2c-TZVPPall and diffuse functions. The polarisability is the electronic part alone, from the dipole in small static fields."}, "checks_against_measurements": ["On 13 measured peak cross sections of main-group molecules (etchants, CO2 and halides of Si, Ga, Ge and Sn), BEB on Hartree–Fock's levels is off by a mean of 1.54 Å² (20.6%), and it misses the limits that were set beforehand (20% in values, 50% in their differences, and 85% of those with the right sign). Its mean signed error is -9.8%, and its largest is 3.71 Å². Its differences between related molecules are 38% off, and 10 of the 11 that are clearly not zero have the right sign. On those 13, BEB on G₀W₀'s levels is off by 22.7%, and misses the limits too. On 7 more (alcohols, oxides of nitrogen and C2H2), which are too few to judge, the two are off by 12.5% and 20.6%, or 16.1% and 19.5% with a rough value for SiMe4.", "The rates, and the cross sections away from the peak, aren't checked.", "On 240 measured photoelectron bands up to 20 eV, of 50 small closed-shell molecules with no metal (matched in order), G₀W₀ is off by a mean of 0.24 eV (1.6%) and at most 1.0 eV, which passes the limit of 3% that was set beforehand. On 58 measured first bands of closed shells, many with heavy atoms, G₀W₀ is off by a mean of 0.15 eV (1.3%) and at most 0.5 eV, which passes the limit of 3% that was set beforehand. Radicals' aren't checked.", "On 16 measured polarisabilities (of hydrides, halides, three metallocenes and OsO4), ωB97M-V is off by a mean of 0.31 Å³ (3.6%), which passes the limit of 6% that was set beforehand, as do its trends. It had no case like this one, so this counts as unchecked."], "vertical_ionisation_energy_eV": {"ωB97M-V": 8.77, "PBE0-D3(BJ)": 8.67, "r²SCAN-D4": 8.63, "B2GP-PLYP-D3(BJ)": 8.77, "CCSD(T)": 8.88}, "Hartree–Fock_orbitals_[binding_eV,kinetic_eV,electrons]": [[9.2, 16.1, 2, "moved to the ionisation energy"], [10.9, 18.6, 2], [12.1, 27.7, 4], [13.5, 18.5, 2], [14.6, 26.7, 2], [15.0, 25.3, 4], [15.6, 23.4, 6], [17.2, 19.1, 2], [24.8, 14.3, 2], [25.3, 33.0, 4], [26.7, 25.1, 2], [305.0, 435.9, 6]], "BEB_cross_section_Å²": {"10 eV": 0.327, "12 eV": 1.01, "15 eV": 2.74, "20 eV": 6.75, "30 eV": 12.1, "50 eV": 16.0, "70 eV": 16.5, "100 eV": 15.6, "200 eV": 11.9, "500 eV": 6.76, "1000 eV": 4.04}, "its_peak": {"eV": 66, "Å²": 16.5}, "BEB_rate_coefficient_for_Maxwellian_electrons_m³_per_s": {"kT = 2 eV": {"value": 5.7e-16, "with_the_methods'_highest_and_lowest_ionisation_energies": [5.4e-16, 6e-16]}, "kT = 3 eV": {"value": 4.1e-15, "with_the_methods'_highest_and_lowest_ionisation_energies": [4e-15, 4.3e-15]}, "kT = 5 eV": {"value": 2.5e-14, "with_the_methods'_highest_and_lowest_ionisation_energies": [2.4e-14, 2.5e-14]}, "kT = 10 eV": {"value": 1.2e-13, "with_the_methods'_highest_and_lowest_ionisation_energies": [1.2e-13, 1.2e-13]}}, "on_G₀W₀'s_levels": {"G₀W₀_levels_[binding_eV,kinetic_eV,electrons,make-up]": [[8.9, 16.8, 2, "91% Se 4p"], [10.4, 19.3, 2, "64% Se 4p"], [11.3, 28.2, 4, "64% C 2p"], [12.9, 19.4, 2, "41% Se 4p, 32% H 1s"], [13.8, 27.4, 2, "59% C 2p, 39% H 1s"], [14.1, 25.5, 4, "57% C 2p, 36% H 1s"], [14.7, 23.4, 6, "57% C 2p, 32% H 1s"], [15.9, 19.3, 2, "46% C 2p, 24% Si 3s"], [21.6, 17.6, 2, "54% Se 4s, 20% H 1s"], [22.3, 33.9, 4, "52% C 2s, 37% H 1s"], [23.2, 22.0, 2, "35% C 2s, 26% H 1s"], [279.1, 435.5, 6, "99% C 1s", "DFT's"]], "BEB_cross_section_Å²": {"10 eV": 0.289, "12 eV": 1.18, "15 eV": 3.31, "20 eV": 7.81, "30 eV": 13.7, "50 eV": 17.7, "70 eV": 18.1, "100 eV": 17.1, "200 eV": 12.9, "500 eV": 7.28, "1000 eV": 4.34}, "its_peak": {"eV": 64, "Å²": 18.1}, "BEB_rate_coefficient_for_Maxwellian_electrons_m³_per_s": {"kT = 2 eV": 6.3e-16, "kT = 3 eV": 4.7e-15, "kT = 5 eV": 2.9e-14, "kT = 10 eV": 1.4e-13}, "agreement": "Its first level, at 8.86 eV, is 1% above ωB97M-V's vertical ionisation energy without its spin–orbit shift. Its peak is 10% above that on Hartree–Fock's levels, and its rate at kT = 3 eV is 15% above theirs."}, "in_ωB97M-V": {"dipole_moment_D": 1.85, "mean_polarisability_Å³": 14.0}, "atoms_in_ωB97X-D3(BJ)_Å": "Se 0.000 0.000 0.000; H -1.361 0.250 0.484; C -1.745 -2.418 -1.645; Si -0.713 -0.899 -1.978; C -1.713 0.364 -2.921; C 0.856 -1.335 -2.889; H -2.637 -2.166 -1.050; H -1.167 -3.170 -1.087; H -2.084 -2.871 -2.591; H -2.606 0.667 -2.350; H -1.116 1.267 -3.121; H -2.051 -0.051 -3.885; H 1.456 -2.062 -2.321; H 0.616 -1.781 -3.868; H 1.474 -0.441 -3.065", "run_times": ["ωB97X-D3(BJ) relaxations of a neutral species, with its vibrations, and its single points in four functionals and with spin–orbit coupling, and its ions at that structure, its Hartree–Fock orbitals and its dipole in small fields, in PySCF (15 atoms): 282 s on 8 vCPUs (Intel Xeon).", "ωB97X-D3(BJ) single points of a neutral and its cation, with the neutral's Hartree–Fock orbitals and G0W0 levels, in PySCF (15 atoms): 106 s on 4 vCPUs (AMD EPYC)."]}